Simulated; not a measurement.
{"formula": "Rb2AgPu3O12", "space_group": "R-3m", "property": "relaxed structure and formation energy", "method": {"name": "r²SCAN+U (U = 1 eV on Pu)", "program": "dft", "known_error": "On 18 oxides and halides of Np and Pu in our tests, each left out of the fit of its elements' energies, it missed measured formation enthalpies by 0.04 eV per atom on average, but, partly against estimated enthalpies, it put some halides 0.05 to 0.27 too low."}, "notes": ["A learned potential took the relaxation's first steps, and DFT finished it. No distortion of lower symmetry was looked for, except any that an order of spins or orbitals brings, so the crystal may be unstable against one.", "The values with spin–orbit coupling rest on a further run, with no atom moved and the spins started along c. All the others leave it out.", "The hull is built from a list of measured and predicted phases of these elements, in the same method. Most of those were relaxed by a learned potential and then loosely by DFT, which in a few left the potential's cell as it was.", "The energies of the metals with a U, and of O₂, F₂ and Cl₂, each have a shift that is fitted to measured formation enthalpies.", "The density takes Pu's mass number as 244.", "A label such as O1 counts that element's sites, in the structure's order.", "The formation energy is relative to bcc Rb, fcc Ag, Pu's fitted energy and O₂'s fitted energy.", "Our list of phases has no other structure of this formula, so none was compared.", "The moments on plutonium are the spins alone, without the orbital moment, which opposes the spin and is usually as large or larger. The real moments on plutonium, and their order, may be quite different, or they may vanish.", "Plutonium has no stable isotope, so this crystal is radioactive.", "The formation energy isn't corrected for spin–orbit coupling.", "In our tests on NpO₂ and PuO₂, the gap in r²SCAN+U was 0.9 to 1.4 eV too narrow (against the measured gaps in McCleskey et al., J. Appl. Phys. 113, 013515, 2013).", "With spin–orbit coupling a gap in r²SCAN+U is usually too narrow, so it needn't be nearer the real one than the gap without.", "r²SCAN+U can choose the wrong magnetic order, or give one to a crystal that really has none."], "caution": "Some of these results are doubtful; see the notes after them.", "values": {"formation_energy_eV_per_atom": -2.099, "energy_above_hull_meV_per_atom": 101, "band_gap_eV": 1.2, "gap_is_direct": false, "least_direct_gap_eV": 1.24, "density_g_per_cm3": 6.41, "volume_Å3_per_atom": 17.33, "magnetic_order": "ferrimagnetic", "kind_of_order_is_decided_in_this_method": false, "net_moment_μB_per_formula_unit": 1.0, "band_gap_with_spin_orbit_eV": 0.72, "dimensions_of_bonding": 3, "is_polar": false, "nearest_neighbours_Å": {"Pu–O": 1.81, "Ag–O": 2.43, "Rb–O": 3.06}, "neighbours": {"Rb": "9 O (3 at 3.06, 3 at 3.38 and 3 at 3.48 Å) [9 more O at 4.00 to 4.03 Å]", "Ag": "6 O at 2.43 Å", "Pu": "6 O (2 at 1.81 and 4 at 2.09 Å, the nearest two 180° apart) [PuO₆ octahedron, uneven bonds, angles 85 to 95°]", "O1": "2 Pu at 2.09 Å (145° apart) and 2 Rb at 3.38 and 3.48 Å", "O2": "1 Pu at 1.81 Å, 1 Ag at 2.43 Å and 1 Rb at 3.06 Å"}, "shortest_distances_of_other_pairs_Å": {"Ag–Pu": 3.64, "Rb–Rb": 3.87, "Pu–Pu": 3.99}, "lowest_mixture_of_other_formulas": [{"formula": "Rb2Pu2O7", "space_group": "P-1", "share_of_atoms": 0.611, "formation_energy_eV_per_atom": -2.572, "structure_is_by_analogy": true}, {"formula": "PuO2", "space_group": "Fm-3m", "share_of_atoms": 0.167, "formation_energy_eV_per_atom": -3.613, "structure_is_from": "the Materials Project"}, {"formula": "AgO", "space_group": "P2_1/c", "share_of_atoms": 0.111, "formation_energy_eV_per_atom": -0.23, "structure_is_from": "the Materials Project"}, {"formula": "O2", "share_of_atoms": 0.111}], "energy_above_that_mixture_meV_per_atom": 101}, "structure": {"cell": {"a": 7.987, "c": 16.934}, "sites": [["Rb", "6c", 0, 0, 0.3857], ["Ag", "3a", 0, 0, 0], ["Pu", "9d", 0.5, 0, 0.5], ["O", "18h", 0.1284, 0.8716, 0.1719], ["O", "18h", 0.1598, 0.8402, 0.9401]], "relaxed_in": "r²SCAN+U (U = 1 eV on Pu)", "before_relaxation": {"source": "a calculated one from the Alexandria database", "space_group": "R-3m", "cell": {"a": 8.005, "c": 17.861}, "sites": [["Rb", "6c", 0, 0, 0.3792], ["Ag", "3a", 0, 0, 0], ["Pu", "9d", 0.5, 0, 0.5], ["O", "18h", 0.1279, 0.8721, 0.1755], ["O", "18h", 0.1542, 0.8458, 0.9368]]}}, "notes_on_the_results": {"notes": ["Through its 6 O, Ag shares corners with 6 Pu. Through its 6 O, Pu shares corners with 2 Ag and 4 Pu (Pu–O–Pu 145°). That count leaves out Rb.", "The magnetic order is undecided, since the lowest states are too close to rank with confidence.", "Occupations of the f shells' natural orbitals, out of 1 for each spin, with U = 1 eV on Pu: Pu, majority 0.99, 0.64, 0.40, 0.39, 0.28, 0.26, 0.19 and minority 0.57, 0.29, 0.28, 0.23, 0.21, 0.18, 0.00. These 5f orbitals are found without spin–orbit coupling, which would mix them, so the real states are combinations of them.", "The electrons with a U may settle in several states, and this is the lowest that a search found in this cell.", "The band gap is indirect, from a point near k = (0.23, 0.23, 0) to Γ. Both edges of the gap belong to the majority spin. The least direct gap within one spin lies at Γ. Here k is in the reciprocal axes of the conventional cell."]}, "run_times": {"relaxation_and_ground_state": ["The learned potential PET-OMat, first guess at the structure, which DFT may not use (18 atoms): 17 s on 4 vCPUs (Intel Xeon).", "r²SCAN+U single point, 7 runs (18 atoms): from 27 s (50 k-points, light settings) to 56 s (4×4×4 k-mesh, spin-polarised, light settings) on 4 vCPUs (Intel Xeon), summing to 5.1 min.", "r²SCAN+U single point, 10 runs (spin-polarised): from 11 s (36 atoms, 25 k-points, light settings) to 2.1 min (36 atoms, 98 k-points) on 16 vCPUs, summing to 8.2 min.", "r²SCAN+U search for the lowest filling of the orbitals, 2 runs (18 atoms, 2×2×2 k-mesh, spin-polarised, light settings): 22 to 69 s each on 4 vCPUs (Intel Xeon).", "r²SCAN+U relaxation (18 atoms, 4×4×4 k-mesh, spin-polarised, 10 steps): 2.8 min on 16 vCPUs (Intel Xeon).", "r²SCAN+U single point with band energies, 3 runs (18 atoms, spin-polarised): from 36 s (3×3×3 k-mesh, bands at 13 k-points) to 2.3 min (196 k-points, bands at 115 k-points) on 16 vCPUs (Intel Xeon), summing to 4.0 min.", "r²SCAN+U+SOC single point with band energies, 2 runs (18 atoms, 3×3×3 k-mesh): 2.4 min (bands at 13 k-points) and 5.3 min (with a search for the band edges over many further k-points) on 16 vCPUs.", "Together these used 6.5 vCPU-hours."]}}